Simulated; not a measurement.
{"formula": "BaMg2Sb2", "space_group": "P-3m1", "property": "point defect", "of": {"defect": "Te on Sb's site"}, "method": {"name": "HSE06 supercell at one k-point, with the atoms held where r²SCAN+rVV10 left them after a search in PBEsol, and corrected for its size", "program": "VASP 6.6.1, with our DFT code for the band gap and the permittivities, and pydefect 0.10.1 for the correction"}, "notes": ["Charges from +1 to −1 were calculated, in a supercell of 50 atoms whose images lie 11.6 Å apart. There, at one mean-value k-point, away from Γ, VASP relaxed ten defect structures with PBEsol, and then, with r²SCAN+rVV10, the best at each charge that the defect held. A relaxation stops, often at its first step in the second functional, once it is predicted to gain under 4 meV more in the first or 8 meV in the second, and that gain is counted. One that runs out of steps may have up to 50 meV left. The size correction (after Kumagai and Oba) uses a static permittivity of 13.7 to 15.5 by axis.", "Only the nearest neighbours are listed, so longer bonds may be left out.", "A shallow level's depth isn't the hybrid's own, since the model takes its mass and permittivity from the study in r²SCAN.", "The remaining notes are on the crystal's structure and ground state.", "Without spin–orbit coupling, a narrow gap in r²SCAN+rVV10 of a compound of Sb, Te, Hg or Tl can be too wide as well as too narrow.", "With spin–orbit coupling a gap in r²SCAN+rVV10 is usually too narrow, so it needn't be nearer the real one than the gap without."], "caution": "Some of these results are doubtful; see the notes after them.", "values": {"host_band_gap_eV": 1.36, "stable_charges": [1, 0], "transition_levels": [{"charges": "+1/0", "above_valence_band_eV": 1.34, "below_conduction_band_eV": 0.02, "kind": "shallow donor"}]}, "structure": {"cell": {"a": 4.773, "c": 8.145}, "sites": [["Ba", "1a", 0, 0, 0], ["Mg", "2d", "1/3", "2/3", 0.3764], ["Sb", "2d", "1/3", "2/3", 0.7316]], "relaxed_in": "r²SCAN+rVV10", "starting_structure": "a measured one from the Crystallography Open Database"}, "ground_state": {"method": "r²SCAN+rVV10", "program": "our DFT code", "energy_above_hull_meV_per_atom": 0, "magnetic_order": "none"}, "notes_on_the_results": {"notes": ["VASP then ran HSE06 on two of the defect's structures and on the perfect cell, with the atoms held. Those are the states that were stable in r²SCAN or might become so, and the hybrid hasn't tested any other charge. The valence-band top is the perfect cell's highest level, moved by r²SCAN's step from its k-point to the true top, and the gap of 1.4 eV is HSE06's by our DFT code. These values leave out spin–orbit coupling, which narrows the ground state's gap by 0.21 eV.", "As the Fermi level rises through the gap, the defect's charge goes from +1 to 0. (+1/0) is shallow: no deeper state of its electron was found, and a hydrogen-like model with a calculated band mass of 0.34 free-electron masses binds it by roughly 0.023 eV. No negative state was found to be stable in the gap.", "Counting from the valence-band top, the study from r²SCAN+rVV10's energies, in the same gap, has (+1/0) shallow, about 0.023 eV from the conduction-band bottom by a hydrogen-like model.", "At a charge of +1, it has 4 Mg at 2.93 to 2.99 Å and 3 Ba at 3.62 Å, where Sb had 4 Mg at 2.89 Å and 3 Ba at 3.52 Å.", "In HSE06 some of the charge is in a band at a charge of 0, so that state is left out.", "At a charge of −1 the extra electrons spread widely from each of the search's usual starting structures that settled in PBEsol, whose conduction band lies too low. So four distorted starting structures were relaxed again at a k-point where that band lies 0.23 eV higher. None gave a settled structure with those electrons localised in the gap. A DX centre isn't ruled out.", "These further numbers aren't settled. A state at a charge of 0 isn't counted, since some of the charge is in a band. If it is counted, then by HSE06's own states, at +1 and 0, (+1/0) lies 0.00 eV inside the conduction band. The energy of so spread an electron depends on the cell. At its one k-point, the perfect crystal's lowest empty level lies 0.25 eV above the conduction-band bottom, and the electron gains up to 0.08 eV by exchange with itself.", "The remaining notes are on the crystal's structure and ground state.", "Learned potentials relaxed some other structures of this formula and put them higher, and DFT didn't calculate them, so one may still be lower."], "on_the_method": {"known_error": "Twenty donors' levels were 0.13 eV from measured ones on average, but the eight deeper than 0.1 eV were 0.3 off and the worst 1.2."}}, "run_times": {"this_property": ["Our DFT code, r²SCAN single point, 2 runs (5 atoms): 6 s (75 k-points) and 9 s (288 k-points) on 4 vCPUs.", "Our DFT code, r²SCAN single point with band energies, 3 runs (5 atoms, 75 k-points): from 7 s (bands at 18 k-points) to 12 s (bands at 68 k-points) on 4 vCPUs (AMD EPYC), summing to 30 s.", "Our DFT code, HSE06 single point with band energies (5 atoms, 144 k-points, bands at 2 k-points): 50 s on 16 vCPUs (AMD EPYC).", "Our DFT code, r²SCAN single point with band energies (5 atoms, 144 k-points, bands at 4 k-points): 7 s on 4 vCPUs (AMD EPYC).", "Our DFT code, r²SCAN DFPT Γ-point phonons, permittivity and Born charges with their ground state (5 atoms, 144 k-points, 405-point k-mesh for the density and further k-points of its own for the field's response): 33 s on 16 vCPUs (AMD EPYC).", "pydefect, finite-size charge corrections, 10 runs: 2 to 3 s each on 4 vCPUs (AMD EPYC), summing to 22 s.", "Its runs, timed or not, include those on the perfect crystal, and the semilocal search for the defect's structures."]}}